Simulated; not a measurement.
{"formula": "MgFe2O4", "space_group": "Imma", "property": "the thermal expansion, the Grüneisen parameter, and the volume and bulk modulus when warm", "method": {"name": "quasi-harmonic phonons, starting from the crystal as relaxed in r²SCAN+U (U = 2.5 eV on Fe)", "program": "The DFT code; the learned potential PET-OMat", "settings": {"functional": "PBEsol", "axes": false}, "run_in": "PBEsol", "by_quantity": ["bulk modulus: PBEsol, Reuss's bound at 300 K, on the crystal relaxed again in that", "Grüneisen parameter: PBEsol, quasi-harmonic to first order, at 300 K, on the crystal relaxed again in that", "heat capacity: PBEsol, quasi-harmonic to first order, at constant pressure, with the electrons' part, if any, at 300 K, on the crystal relaxed again in that", "linear thermal expansion: PBEsol, quasi-harmonic to first order, at 300 K, on the crystal relaxed again in that; a mean over directions", "mean linear thermal expansion: PBEsol, quasi-harmonic to first order, on the crystal relaxed again in that; a mean over directions"], "in_general": "Phonons at a few wavevectors are calculated with the crystal pulled and pushed, after relaxing it in the chosen functional. Grüneisen's relation gives the expansion, at the volume of 0 K. Further anharmonicity and magnetic disorder are left out. For 50 simple crystals at 300 K, PBEsol and r²SCAN were typically 5–10% off measurement, and one time in ten a quarter off (Adachi, 2009; Corruccini and Gniewek, 1961; others). The DFT code gives the forces and stresses. Our own scripts take the compliance and the phonons by finite differences, and sum over the modes. Learned potentials, on structures that they relaxed, usually guide the choice of wavevectors and swelling.", "caveats": ["Learned potentials only chose its wavevectors and screened its stability.", "This first-order formula was chosen here over the full quasi-harmonic one because it matched measured expansions better, and this crystal may have been among those compared.", "The real crystal is a cubic spinel that is mostly inverse, with Mg and Fe mixed on the octahedral sites. This is an ordered model of the wholly inverse one, in Imma, whose a and b axes lie at 45° to the cube's."]}, "structure": {"cell": {"a": 5.928, "b": 5.93, "c": 8.367}, "sites": [["Mg", "4a", 0, 0, 0], ["Fe", "4c", 0.25, 0.25, 0.25], ["Fe", "4e", 0, 0.25, 0.6194], ["O", "8h", 0, 0.0133, 0.2483], ["O", "8i", 0.2406, 0.25, 0.0117]], "relaxed_in": "r²SCAN+U (U = 2.5 eV on Fe)", "starting_structure": "a guess, made by putting its elements into the structure of NiFe2O4 from the Materials Project"}, "values": {"mean_linear_thermal_expansion_at_300_K_by_PBEsol_in_10⁻⁶/K": 7.8, "mean_linear_thermal_expansion_from_300_to_1000_K_by_PBEsol_in_10⁻⁶/K": 9.2, "mean_Grüneisen_parameter_at_300_K_by_PBEsol": 1.16, "thermal_pressure_coefficient_at_300_K_by_PBEsol_in_MPa/K": 3.72, "Reuss_bulk_modulus_at_300_K_by_PBEsol_in_GPa": "158.5 (and 164.0 at 0 K without vibrations)", "heat_capacity_at_constant_pressure_at_300_K_by_PBEsol_in_J/(K·mol_of_atoms)": 19.8, "volume_at_300_K_with_vibrations_by_PBEsol_in_Å³_per_atom": "10.26 (and 10.13 without them)", "mean_linear_thermal_expansion_at_300_K_in_the_full_quasi-harmonic_approximation_by_PBEsol_in_10⁻⁶/K": 8.0, "share_of_the_positive_part_of_the_expansion_at_300_K_that_modes_with_a_negative_Grüneisen_parameter_cancel_by_PBEsol_in_%": 2}, "notes_on_the_results": {"notes": ["Thermal expansion, quasi-harmonic to first order, in the DFT code with PBEsol, after relaxing the crystal again in that method, to 10.13 Å³ per atom. There it has lost its gap, so these are the phonons of another electronic state. Its largest moment there is 3.23 μB, where r²SCAN+U gave 3.94. The phonons are frozen waves at one special wavevector, in a supercell of 28 atoms, with the crystal pulled and pushed by up to 0.8%. The wavevectors were chosen by the learned potential PET-OMat, which gives 7.4 × 10⁻⁶/K for the mean coefficient, on a structure that the potential relaxed and DFT didn't. In our tests such a set typically missed a denser one's mean coefficient by 1%, and one time in ten by 4%.", "At 300 K the mean linear coefficient is 7.8 × 10⁻⁶/K. The mean coefficient is 2.3 at 100 K, 5.8 at 200 K, 8.7 at 400 K, 9.1 at 500 K, 9.5 at 700 K, 9.6 at 1000 K and 9.5 at 1300 K, and averages 9.2 from 300 to 1000 K. The modes and the stiffness are kept as at 0 K, so a real crystal's coefficient usually rises further when hot.", "At 300 K the coefficient is the mean Grüneisen parameter, 1.16, times the heat capacity, 3.20 J/(K cm³), over three times the bulk modulus, 160.1 GPa by Reuss's bound, all at the volume that zero-point motion gives at 0 K. The first two multiply to the thermal pressure coefficient, by which the pressure rises at fixed volume: 3.72 MPa/K. The full quasi-harmonic approximation, which lets the crystal soften as it swells and here, as a simplification, takes each frequency as a straight line in the strain, gives 8.0 × 10⁻⁶/K, which is no surer.", "The lowest third of the modes, at 197 cm⁻¹ on average and with 64% of their kinetic energy on Fe, have a Grüneisen parameter of 0.87, and add 2.3 × 10⁻⁶/K to the mean coefficient. For the middle third (348 cm⁻¹, 68% on O) those are 1.27 and 2.9, and for the highest (504 cm⁻¹, 80% on O) 1.60 and 2.8. In our test, a finer set of wavevectors typically moved such a parameter by under 0.1, but by up to 0.4, and a frequency by up to 6%. The electrons add −0.2 × 10⁻⁶/K to the mean coefficient. Modes with a negative Grüneisen parameter cancel 2% of what the rest adds.", "Zero-point motion changes the static crystal's volume by +0.85%, and warming to 300 K by a further +0.36%, which makes 10.26 Å³ per atom. That takes the bulk modulus from the static crystal's 164.0 GPa to 158.5. The heat capacity at 300 K is 19.7 J/(K·mol of atoms) at constant volume, and 19.8 at constant pressure. Of each, 0.2 is the electrons'.", "The calculated modes' frequencies follow, in cm⁻¹ at the volume of 0 K, with each one's Grüneisen parameter under an even pressure in brackets. At the zone-boundary point q = (0, 0, 1): 126 (2.37), 133 (0.01), 139 (4.92), 146 (−0.17), 166 (−0.58), 184 (0.64), 185 (0.71), 195 (0.46), 212 (0.40), 227 (0.45), 247 (0.92), 254 (1.27), 272 (0.27), 273 (0.30), 279 (0.66), 282 (3.27), 289 (0.54), 291 (1.36), 310 (1.50), 331 (1.14), 362 (1.97), 368 (1.57), 370 (0.93), 386 (1.00), 398 (1.23), 400 (1.52), 403 (0.19), 404 (0.79), 417 (0.91), 433 (1.90), 446 (1.22), 448 (1.60), 449 (1.13), 488 (1.64), 496 (1.83), 502 (2.02), 538 (2.28), 540 (2.11), 554 (1.42), 561 (1.57), 581 (1.46), 611 (1.49). Here q is in the reciprocal axes of the conventional cell.", "In DFT the crystal is stable at the wavevectors that were calculated, near the volume that zero-point motion gives it, and hasn't been tested elsewhere. The electrons are smeared by 0.25 eV, which can hide an instability that comes from states near the Fermi level. The crystal is stable throughout the zone in the learned potential PET-OMat, on a structure that the potential relaxed and DFT didn't. Left out are defects, melting and other changes of phase, and any anharmonicity beyond the modes' shift with strain. The spins keep their order at 0 K, so what its loss does to the volume, which makes Invar and other magnets shrink, is left out too."], "on_the_method": {"caveats": ["The wavevectors were chosen by the learned potential PET-OMat, which gives 7.4 × 10⁻⁶/K for the mean coefficient, on a structure that the potential relaxed and DFT didn't. In our tests such a set typically missed a denser one's mean coefficient by 1%, and one time in ten by 4%.", "For the middle third (348 cm⁻¹, 68% on O) those are 1.27 and 2.9, and for the highest (504 cm⁻¹, 80% on O) 1.60 and 2.8. In our test, a finer set of wavevectors typically moved such a parameter by under 0.1, but by up to 0.4, and a frequency by up to 6%."]}}, "run_times": {"this_calculation": ["PBEsol single point, 5 runs (14 atoms, spin-polarised): from 9 s (4×4×4 k-mesh) to 13 s (300 k-points) on 4 vCPUs, summing to 59 s.", "PBEsol single point, 31 runs (spin-polarised): from 13 s (14 atoms, 600 k-points) to 1.9 min (28 atoms, 96 k-points) on 16 vCPUs, summing to 17 min.", "PBEsol relaxation (14 atoms, 300 k-points, spin-polarised, 7 steps): 37 s on 16 vCPUs (Intel Xeon).", "The learned potential PET-OMat, relaxation, and quasi-harmonic phonons in supercells (14-atom unit cell): 63 s on 4 vCPUs (AMD EPYC).", "Together these used 4.8 vCPU-hours."]}}